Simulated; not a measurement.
{"material": "amorphous SiO₂/largely crystalline HfO₂ with an oxide layer of 75% Mo and 25% P", "family": "dipole layers between amorphous silica and largely crystalline hafnia", "design": {"dopant": "Mo", "codopant": "P", "share": 25}, "added_cations_1e14_per_cm2": {"Mo": 5.44, "P": 1.81}, "method": "Learned potentials made this structure. NEP89 quenched the two films, and PET-MAD relaxed them, and then, with every mass set to 25 u, melted the middle of the stack at 5000 K, held it at 3200 K for 4.5 ps, cooled it to 1400 K in 9 ps and then to 100 K, and relaxed it. r²SCAN at 500 eV (PAW, Γ point, dipole correction) then relaxed it for up to 12 steps, towards 0.12 eV/Å. Atoms tagged 0 stayed where the potentials put them, and those tagged 2 moved as one body. The undoped stacks' and crystalline oxides' values were calculated beforehand in the DFT code, with the same PAW files. A threshold shift is the vacuum step of a blank, which is the same stack with a layer of HfO₂, less this stack's. In trials with P alone, no chain of bonds joined the silica to the hafnia in 3 of 16 cells. The shift of such a cell is that of two separate faces with the oxide between them, and not of a bonded gate stack.", "check_against_measurements": "This method missed its check: for six elements, differences between mean shifts were 0.32 V off, where 0.25 was allowed and predicting no change gives 0.44. That supports a large change's direction, and not its size. The other quantities are unchecked. No measured shift was compared for Mo. No measured shift was compared for P.", "limits": "There is no silicon channel, gate metal or fixed charge, and the layer was put at the interface by hand. The potentials have no explicit long-range electrostatics. PET-MAD's energies favour large dipoles more than r²SCAN's do, so it probably exaggerates differences between layers. The slab's free faces can set its gap. The melt's height is fixed by an assumed volume for each oxide, which the added thickness mostly repeats.", "note": "This is one small glass. Its step scatters from glass to glass by 0.6 to 1.2 V, depending on the layer, so only the mean of many is a prediction. A state's shares are as the DFT code divides it among the atoms, and another division would give other shares.", "zero_of_the_shifts": "The blank only adds HfO₂ to HfO₂, which should shift nothing, yet its vacuum step lies 0.26 ± 0.05 V from that of the stack with no layer, for an unknown cause. So the zero of these shifts is unsure by about that much, and those from the blank were mostly more negative than the measured ones. This layer's mean shift is negative from the blank and positive from the stack with no layer, so the calculation doesn't show which way it moves a threshold.", "r2SCAN": {"vacuum_step_hafnia_less_silica_eV": -1.313, "slab_gap_eV": 1.98, "highest_filled_state_shares": {"O": 0.93, "Si": 0.0, "Hf": 0.02, "Mo": 0.01, "P": 0.04}, "lowest_empty_state_shares": {"O": 0.39, "Si": 0.01, "Hf": 0.02, "Mo": 0.58, "P": 0.0}, "threshold_shift_V": -0.07, "largest_force_left_eV_per_angstrom": 0.471, "dopants": {"Mo": {"effective_coordination_number": 4.02, "oxygen_bond_angstrom": 1.785, "share_of_its_oxygens_on_Si": 0.21, "share_of_its_oxygens_on_Hf": 0.38}, "P": {"effective_coordination_number": 3.83, "oxygen_bond_angstrom": 1.541, "share_of_its_oxygens_on_Si": 0.12, "share_of_its_oxygens_on_Hf": 0.38}}, "Si_O_Si_bridges": 45, "oxygens_on_one_Si": 6, "O_O_bonds": 0}, "structure_from_the_learned_potentials": {"cell_angstrom": [10.5, 10.5, 31.0], "elements": "O O O O O O O O Si O Si O O O Si O Si O O Si O Si O O Si Si Si O O O Si O O O Si O Si O O O Si O O O O O O O O Si Si Si Si O Si O O O O Si O O Si O Si O Si O O O Si Si Hf O O Hf Hf O O O O Hf O O O O O Hf O Hf O O O O Hf O O Hf O Hf O Hf O O O O O O Hf O O O O Hf Hf Hf O Hf O O Hf O O O Hf O Hf O O O Hf Hf O O Hf O Hf O O O Hf O Hf O O Mo O O O Mo O O O O O O O P Mo O O O O Mo Mo O O O O O O P O O Mo", "tags": "0010101011011011001010000001111001010101011010001010001011110011101010112121222212122121111211212112121222112222121121221121221221221121111212111111111111111111111111111111111", "positions_angstrom": [[5.346, 7.885, 5.651], [6.791, 5.822, 6.052], [7.706, 10.06, 10.522], [0.037, 2.566, 6.867], [8.818, 7.906, 16.516], [3.437, 4.273, 8.286], [9.954, 5.974, 12.445], [1.665, 0.792, 5.898], [5.187, 10.316, 13.151], [7.513, 2.083, 10.324], [1.586, 2.216, 6.661], [7.167, 4.7, 9.965], [1.337, 9.551, 10.412], [2.336, 8.826, 7.397], [8.158, 0.788, 9.603], [1.803, 3.581, 10.081], [7.77, 0.373, 6.499], [4.191, 5.452, 6.027], [8.329, 3.849, 12.124], [1.474, 7.513, 7.874], [5.735, 3.374, 11.804], [8.383, 5.905, 6.321], [7.542, 0.557, 8.095], [5.347, 9.317, 7.847], [9.937, 8.491, 6.111], [5.214, 8.133, 8.962], [2.143, 9.734, 6.036], [0.438, 3.642, 12.284], [6.057, 9.218, 12.358], [3.887, 8.489, 9.874], [0.393, 0.274, 10.895], [5.153, 6.782, 8.046], [8.458, 3.424, 8.186], [3.126, 3.102, 12.316], [2.932, 2.97, 9.101], [4.706, 0.963, 12.137], [5.375, 6.476, 6.449], [8.25, 7.863, 11.851], [8.534, 5.994, 7.946], [3.886, 9.563, 13.749], [9.028, 3.075, 6.688], [0.894, 4.26, 17.876], [9.75, 4.816, 10.111], [8.937, 9.77, 6.2], [2.406, 7.707, 11.94], [9.098, 7.178, 5.574], [3.725, 9.862, 5.595], [1.899, 6.135, 7.094], [9.811, 0.76, 9.759], [8.52, 4.809, 9.056], [7.092, 8.768, 11.211], [2.922, 4.879, 6.855], [5.168, 9.394, 6.218], [10.449, 7.977, 7.565], [10.055, 9.855, 13.745], [0.84, 8.941, 5.332], [6.398, 7.932, 10.019], [1.461, 1.39, 11.325], [10.082, 0.012, 12.283], [1.688, 2.962, 11.569], [6.382, 10.398, 5.786], [2.355, 1.893, 8.047], [2.366, 8.284, 10.431], [4.114, 2.323, 9.993], [7.154, 3.483, 11.058], [8.192, 1.866, 5.991], [4.434, 2.445, 11.59], [2.261, 3.598, 6.063], [1.684, 7.209, 9.434], [8.988, 4.465, 5.836], [9.735, 4.565, 11.732], [9.174, 7.234, 13.007], [3.908, 2.387, 25.243], [8.605, 10.143, 14.427], [2.619, 4.14, 25.613], [2.418, 5.732, 21.44], [1.243, 4.139, 24.143], [0.12, 9.389, 23.847], [7.9, 5.882, 23.653], [7.895, 9.384, 23.652], [3.316, 6.349, 19.701], [3.905, 9.387, 25.244], [1.433, 4.917, 15.133], [5.374, 5.888, 23.845], [5.059, 7.637, 25.664], [6.614, 3.992, 22.016], [2.646, 9.387, 23.661], [8.133, 8.687, 18.337], [9.48, 7.682, 21.761], [10.281, 3.952, 19.632], [9.258, 2.174, 19.776], [7.864, 7.636, 25.605], [9.257, 0.599, 21.714], [2.927, 0.692, 16.637], [1.242, 7.64, 24.145], [6.905, 7.666, 22.052], [2.614, 0.637, 25.615], [2.774, 9.559, 21.568], [1.752, 7.66, 21.864], [3.91, 5.887, 25.241], [6.728, 0.52, 22.029], [6.494, 4.139, 24.138], [1.399, 0.736, 21.998], [10.305, 7.64, 25.668], [5.061, 4.138, 25.666], [2.616, 7.64, 25.616], [1.413, 7.376, 18.405], [3.829, 4.146, 21.276], [9.153, 9.387, 25.236], [2.65, 5.891, 23.66], [0.123, 2.389, 23.847], [5.369, 9.389, 23.848], [6.782, 5.611, 20.105], [9.155, 2.388, 25.237], [5.54, 3.992, 20.216], [0.14, 0.677, 20.211], [5.056, 0.638, 25.668], [2.58, 2.48, 21.535], [7.863, 0.64, 25.601], [10.303, 0.638, 25.665], [8.183, 9.321, 21.588], [7.062, 9.508, 19.881], [7.866, 4.14, 25.614], [3.863, 0.966, 21.33], [6.486, 0.639, 24.136], [7.897, 2.396, 23.653], [5.483, 0.144, 20.395], [0.126, 5.89, 23.852], [10.308, 4.137, 25.667], [1.417, 4.087, 22.105], [1.24, 0.639, 24.143], [9.155, 5.886, 25.239], [9.07, 4.233, 21.282], [9.531, 9.427, 19.703], [6.489, 7.639, 24.135], [4.488, 9.025, 20.926], [0.296, 7.747, 20.08], [4.696, 0.367, 18.512], [1.293, 2.437, 19.972], [2.648, 2.385, 23.661], [8.134, 6.114, 21.539], [5.371, 2.389, 23.848], [8.002, 2.353, 21.462], [5.915, 4.539, 18.127], [8.203, 2.049, 15.496], [1.162, 0.785, 16.359], [8.889, 6.999, 19.362], [1.468, 9.535, 20.078], [6.647, 7.36, 18.192], [7.435, 0.571, 15.535], [8.715, 4.566, 18.399], [2.285, 7.501, 14.89], [5.98, 0.54, 14.361], [5.836, 1.877, 16.664], [10.268, 8.286, 13.535], [0.67, 10.348, 14.824], [0.345, 0.481, 17.868], [2.942, 7.1, 18.355], [4.345, 1.798, 17.512], [6.601, 8.299, 15.404], [6.445, 2.211, 20.128], [0.709, 5.712, 20.351], [3.788, 8.235, 18.003], [7.276, 5.642, 18.153], [3.313, 7.781, 13.593], [8.279, 6.774, 14.26], [3.077, 5.915, 17.255], [7.706, 10.408, 17.161], [4.142, 2.888, 18.906], [0.866, 2.402, 15.969], [4.55, 6.64, 13.61], [7.697, 7.322, 15.605], [3.368, 3.194, 16.391], [7.37, 5.913, 16.258], [2.111, 4.479, 16.605]]}, "structure_after_r2SCAN": {"cell_angstrom": [10.5, 10.5, 31.0], "elements": "O O O O O O O O Si O Si O O O Si O Si O O Si O Si O O Si Si Si O O O Si O O O Si O Si O O O Si O O O O O O O O Si Si Si Si O Si O O O O Si O O Si O Si O Si O O O Si Si Hf O O Hf Hf O O O O Hf O O O O O Hf O Hf O O O O Hf O O Hf O Hf O Hf O O O O O O Hf O O O O Hf Hf Hf O Hf O O Hf O O O Hf O Hf O O O Hf Hf O O Hf O Hf O O O Hf O Hf O O Mo O O O Mo O O O O O O O P Mo O O O O Mo Mo O O O O O O P O O Mo", "tags": "0010101011011011001010000001111001010101011010001010001011110011101010112121222212122121111211212112121222112222121121221121221221221121111212111111111111111111111111111111111", "positions_angstrom": [[5.346, 7.885, 5.651], [6.791, 5.822, 6.052], [7.668, 10.057, 10.507], [0.037, 2.566, 6.867], [8.24, 8.031, 16.169], [3.437, 4.273, 8.286], [9.871, 5.94, 12.561], [1.665, 0.792, 5.898], [5.202, 10.253, 13.108], [7.508, 2.068, 10.298], [1.586, 2.216, 6.661], [7.165, 4.678, 9.97], [1.376, 9.612, 10.32], [2.336, 8.826, 7.397], [8.152, 0.772, 9.6], [1.791, 3.514, 10.096], [7.77, 0.373, 6.499], [4.191, 5.452, 6.027], [8.345, 3.786, 12.111], [1.474, 7.513, 7.874], [5.746, 3.278, 11.815], [8.383, 5.905, 6.321], [7.542, 0.557, 8.095], [5.347, 9.317, 7.847], [9.937, 8.491, 6.111], [5.214, 8.133, 8.962], [2.143, 9.734, 6.036], [0.479, 3.701, 12.299], [6.139, 9.152, 12.392], [3.895, 8.484, 9.883], [0.361, 0.222, 10.917], [5.153, 6.782, 8.046], [8.458, 3.424, 8.186], [3.138, 3.002, 12.31], [2.932, 2.97, 9.101], [4.679, 0.831, 12.026], [5.375, 6.476, 6.449], [8.311, 7.823, 11.719], [8.534, 5.994, 7.946], [3.955, 9.456, 13.754], [9.028, 3.075, 6.688], [0.871, 4.067, 18.028], [9.736, 4.851, 10.136], [8.937, 9.77, 6.2], [2.334, 7.829, 11.959], [9.098, 7.178, 5.574], [3.725, 9.862, 5.595], [1.899, 6.135, 7.094], [9.794, 0.734, 9.78], [8.52, 4.809, 9.056], [7.115, 8.738, 11.179], [2.922, 4.879, 6.855], [5.168, 9.394, 6.218], [10.449, 7.977, 7.565], [9.878, 9.819, 13.792], [0.84, 8.941, 5.332], [6.401, 7.911, 10.0], [1.337, 1.371, 11.453], [10.053, -0.217, 12.262], [1.679, 2.926, 11.596], [6.382, 10.398, 5.786], [2.355, 1.893, 8.047], [2.364, 8.32, 10.419], [4.125, 2.312, 9.967], [7.154, 3.45, 11.053], [8.192, 1.866, 5.991], [4.44, 2.356, 11.566], [2.261, 3.598, 6.063], [1.686, 7.223, 9.438], [8.988, 4.465, 5.836], [9.73, 4.563, 11.758], [8.985, 7.17, 13.029], [3.572, 2.13, 25.262], [8.502, 10.401, 14.436], [2.283, 3.883, 25.632], [2.078, 5.514, 21.432], [0.907, 3.882, 24.162], [-0.216, 9.132, 23.865], [7.564, 5.625, 23.671], [7.559, 9.127, 23.671], [3.104, 6.11, 19.749], [3.569, 9.13, 25.262], [1.167, 4.896, 15.309], [5.038, 5.631, 23.864], [4.723, 7.38, 25.683], [6.329, 3.885, 22.018], [2.31, 9.13, 23.679], [7.772, 8.597, 18.156], [9.048, 7.307, 21.438], [10.049, 3.69, 19.665], [8.94, 1.928, 19.805], [7.528, 7.378, 25.623], [8.89, 0.309, 21.725], [2.711, 0.594, 16.727], [0.906, 7.383, 24.164], [6.567, 7.393, 22.094], [2.278, 0.38, 25.633], [2.395, 9.287, 21.57], [1.433, 7.408, 21.904], [3.574, 5.63, 25.26], [6.358, 0.252, 22.004], [6.158, 3.881, 24.157], [1.062, 0.47, 22.02], [9.969, 7.382, 25.687], [4.725, 3.88, 25.684], [2.28, 7.383, 25.635], [1.305, 7.15, 18.348], [3.521, 3.894, 21.229], [8.817, 9.13, 25.254], [2.314, 5.634, 23.678], [-0.213, 2.132, 23.866], [5.033, 9.132, 23.867], [6.636, 5.438, 20.037], [8.819, 2.131, 25.255], [5.268, 3.87, 20.152], [-0.213, 0.404, 20.234], [4.72, 0.381, 25.686], [2.264, 2.242, 21.55], [7.527, 0.383, 25.62], [9.967, 0.381, 25.684], [7.802, 9.007, 21.544], [6.698, 9.211, 19.834], [7.53, 3.883, 25.632], [3.484, 0.724, 21.2], [6.15, 0.382, 24.154], [7.561, 2.139, 23.671], [5.134, -0.121, 20.378], [-0.21, 5.633, 23.871], [9.972, 3.879, 25.686], [1.086, 3.856, 22.094], [0.904, 0.382, 24.162], [8.819, 5.629, 25.257], [8.818, 3.946, 21.329], [9.142, 9.249, 19.629], [6.153, 7.382, 24.154], [4.146, 8.792, 20.978], [-0.075, 7.496, 19.802], [4.64, 0.309, 18.412], [0.992, 2.14, 19.983], [2.312, 2.128, 23.68], [7.747, 5.717, 21.656], [5.035, 2.132, 23.866], [7.691, 2.092, 21.46], [5.82, 4.327, 18.078], [8.11, 2.298, 15.642], [0.946, 0.669, 16.394], [8.863, 6.928, 18.626], [1.102, 9.268, 20.059], [6.407, 7.134, 18.101], [7.304, 0.838, 15.546], [8.579, 4.362, 18.431], [2.142, 7.501, 14.869], [5.964, 0.611, 14.252], [5.649, 1.854, 16.515], [9.921, 8.218, 13.802], [0.57, 10.296, 14.805], [0.055, 0.254, 17.835], [2.833, 6.903, 18.401], [4.173, 1.712, 17.426], [5.884, 7.751, 15.29], [6.114, 2.072, 20.175], [0.388, 5.509, 20.299], [3.676, 8.072, 18.164], [7.162, 5.465, 18.043], [3.237, 7.709, 13.617], [7.81, 6.692, 14.037], [3.055, 5.759, 17.279], [7.485, 10.442, 17.064], [3.91, 2.808, 18.792], [0.626, 2.301, 16.094], [4.197, 6.334, 13.532], [7.223, 7.141, 15.421], [3.184, 3.067, 16.267], [7.324, 5.716, 16.182], [1.975, 4.364, 16.676]]}, "run_times": ["melt and quench of 2 cells with the learned potential PET-MAD, 64 runs (175 atoms): 2,249 to 5,786 s each on 4 vCPUs (AMD EPYC, Intel Xeon).", "r²SCAN relaxation, 127 runs (175 atoms): 171 to 1,363 s each on 16 vCPUs (AMD EPYC, Intel Xeon).", "HSE06 single point, 3 runs (175 atoms): 626 to 751 s each on 16 vCPUs (AMD EPYC).", "r²SCAN relaxation (175 atoms): 1,046 s on 16 vCPUs (Intel Xeon)."]}